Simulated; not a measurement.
{"formula": "Y7Fe2Te2", "space_group": "Imm2", "property": "magnetic ground state among collinear orders", "method": {"name": "r²SCAN", "program": "dft", "known_error": "On metals of V to Ni other than oxides and halides in our tests, it told rightly whether a magnet has a net moment or is an antiferromagnet in 82 of 96, made strong magnets' net moments 14% too large on average, and gave moments to 13 of 22 that have no magnetic order. Its competing phases and elements may have used any of our builds. Put on one zero, their energies agreed within 0.13 meV per atom in nine of ten, but about one magnetic run in fifty ended in another state."}, "notes": ["The moments are spins alone, and a site's is that within a sphere whose radius is about 0.4 of its atom's shortest bond.", "A label such as Y1 counts that element's sites, in the structure's order.", "The values with spin–orbit coupling rest on a further run, with no atom moved and the spins started along c. All the others leave it out.", "Plain r²SCAN's moments in the antiferromagnetic metals that we tested were about right where the measured ones are large, but 1 to 2 μB too high where those are about 2 μB or less. Plain r²SCAN also gives moments, small or large, to many metals that have no magnetic order."], "caution": "Some of these results are doubtful; see the notes after them.", "values": {"magnetic_order": "antiferromagnetic", "kind_of_order_is_decided_in_this_method": false, "net_moment_μB_per_formula_unit": 0.0, "site_moments_μB": {"Y1": [0.17, -0.17], "Y2": [0.27, -0.27], "Y4": [0.12, -0.12], "Fe": [2.58, -2.58]}, "with_spin_orbit": {"sizes_of_spin_moments_μB": {"Y": {"from": 0.02, "to": 0.27}, "Fe": 2.58}}, "without_it_on_the_same_k_points": {"sizes_of_spin_moments_μB": {"Y": {"from": 0.02, "to": 0.27}, "Fe": 2.58}}, "list_of_orders": [{"order": "parallel spins on Fe", "energy_meV_per_magnetic_atom": 0}, {"order": "the ground state's order (spins opposed in none of the Fe–Fe pairs at 3.99 Å, all at 5.25 Å and none at 7.26 Å)", "energy_meV_per_magnetic_atom": 1.3}, {"order": "spins opposed in none of the Fe–Fe pairs at 3.99 Å, all at 5.25 Å and all at 7.26 Å", "energy_meV_per_magnetic_atom": 1.8}, {"order": "spins opposed in none of the Fe–Fe pairs at 3.99 Å, half at 5.25 Å and all at 7.26 Å", "energy_meV_per_magnetic_atom": 5.4}, {"order": "spins opposed in all of the Fe–Fe pairs at 3.99 Å, half at 5.25 Å and none at 7.26 Å", "energy_meV_per_magnetic_atom": 191}]}, "structure": {"cell": {"a": 4.012, "b": 15.768, "c": 9.49}, "sites": [["Y", "2a", 0, 0, 0], ["Y", "4d", 0, 0.1315, 0.4084], ["Y", "4d", 0, 0.3129, 0.6214], ["Y", "4d", 0, 0.3544, 0.2545], ["Fe", "4d", 0, 0.2359, 0.9252], ["Te", "2a", 0, 0, 0.6598], ["Te", "2b", 0, 0.5, 0.7571]], "relaxed_in": "r²SCAN", "starting_structure": "a calculated one from the Alexandria database"}, "ground_state": {"method": "r²SCAN", "program": "dft", "energy_above_hull_meV_per_atom": 54}, "notes_on_the_results": {"notes": ["By their coarse meshes of k-points, the list's energies can be several meV off.", "The magnetic order is undecided, since the lowest states are too close to rank with confidence. One of them has a net moment of 1.0 μB per formula unit, and the values are for another. Spins are parallel out to 4.01 Å, and opposed in all of the Fe–Fe pairs at 5.17 Å and in none at 7.44 Å. The spins form alternating (001) layers, 4.7 Å apart.", "This is the lowest state found from nine collinear starts. The list's distances and energies, per Fe, are from rougher runs with fewer k-points, on the structure relaxed from parallel spins. With the two compared states relaxed and with the full k-points, this state lies 15.0 meV per Fe below the state whose large Fe spins are parallel. The list leaves out further states, from +6.3 up.", "This order ends lower than in the list, after a relaxation that strains the crystal by up to 1.7% and shifts atoms by up to 0.05 Å."]}}